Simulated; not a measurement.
{"formula": "TiMnRuSi", "space_group": "F-43m", "property": "magnetic moments under pressure", "method": {"name": "r²SCAN, from cells of slightly less and more volume with the shape and atoms relaxed, at 0 K", "program": "dft", "known_error": "In our tests of r²SCAN on three strongly magnetic metals, the net moment's fall with pressure was within 12% of the measured one in two of them, but three times too small in YFe₂, and in 29 crystals whose d ln m/d ln V was 1 or more, another meta-GGA found no magnetic order in half, and typically differed by a factor of two in the rest."}, "notes": ["The remaining notes are on the crystal's structure and ground state.", "r²SCAN can give a metal moments that are too large, or that the real one lacks, and can choose the wrong order."], "caution": "Some of these results are doubtful; see the notes after them.", "values": {"log_moment_slope_with_log_volume": 2.14, "hydrostatic_bulk_modulus_GPa": 225}, "structure": {"cell": {"a": 5.884}, "sites": [["Ti", "4a", 0, 0, 0], ["Mn", "4c", 0.25, 0.25, 0.25], ["Ru", "4d", 0.75, 0.75, 0.75], ["Si", "4b", 0.5, 0.5, 0.5]], "relaxed_in": "r²SCAN", "starting_structure": "a calculated one from the Open Quantum Materials Database"}, "ground_state": {"method": "r²SCAN", "program": "dft", "energy_above_hull_meV_per_atom": 98, "magnetic_order": "antiferromagnetic"}, "notes_on_the_results": {"notes": ["With 2% less and more volume (steps of 0.02 in ln V), and the shape and atoms relaxed, in the same magnetic order, the pressure changes by +4.71 and −4.28 GPa, which is a bulk modulus of 225 GPa.", "The integral of the spin density's size, which is 0.43 μB per atom, changes by −4.21% when squeezed and by +4.37% when stretched, so d ln m/d ln V is 2.14.", "Its elastic constants didn't settle whether the structure is mechanically stable, and these results are for it with its symmetry kept.", "The remaining notes are on the crystal's structure and ground state.", "In its magnetic order, a distortion strains the crystal by up to 0.2% and shifts atoms by up to 0.08 Å, which is averaged out in the structure that is given."]}, "run_times": {"this_property": ["r²SCAN relaxation in a fixed cell, 5 runs (16 atoms, 432 k-points, spin-polarised): from 70 s to 2.4 min (both of those: 5 steps) on 16 vCPUs (Intel Xeon), summing to 8.4 min."]}}